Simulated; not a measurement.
{"formula": "Au8In2Sb", "space_group": "P-1", "property": "plasma frequency and Fermi velocity", "method": {"name": "r²SCAN", "program": "The DFT code and BoltzTraP2 26.3.1", "known_error": "In our tests on 28 metals, its plasma frequencies missed the measured ones by 13% in the median and were mostly too high, most of all in the magnets Fe and FeSn, at 1.7 and 2.6 times the measured."}, "notes": ["BoltzTraP2 interpolated the bands from 11057 irreducible k-points. The sums over the Fermi surface are at 300 K, without spin–orbit coupling. The plasma frequency is Drude's, unscreened. All electrons are taken to have one mean free path λ, which isn't calculated. Correlations that make electrons heavier are left out."], "caution": "The crystal's structure or ground state is in some doubt; see the notes after the results.", "structure": {"cell": {"a": 4.799, "b": 6.201, "c": 9.431, "alpha": 122.68, "beta": 74.97, "gamma": 104.92}, "sites": [["Au", "2i", 0.1088, 0.5787, 0.1701], ["Au", "2i", 0.199, 0.1395, 0.3682], ["Au", "2i", 0.3348, 0.1456, 0.7565], ["Au", "2i", 0.447, 0.7066, 0.8983], ["In", "2i", 0.3218, 0.6526, 0.4548], ["Sb", "1a", 0, 0, 0]], "relaxed_in": "r²SCAN", "starting_structure": "a calculated one from the Alexandria database"}, "values": {"plasma_frequency_eV": 5.5, "rms_fermi_velocity_1e5_m_per_s": 8.99, "resistivity_times_mean_free_path_1e-16_ohm_m2": 15.3, "lowest_plasma_frequency_eV": 4.62, "highest_plasma_frequency_eV": 6.27, "resistivity_times_mean_free_path_along_best_axis_1e-16_ohm_m2": 11.9, "resistivity_times_mean_free_path_along_worst_axis_1e-16_ohm_m2": 20.7}, "ground_state": {"method": "r²SCAN", "program": "dft", "energy_above_hull_meV_per_atom": 52, "magnetic_order": "none"}, "notes_on_the_results": {"notes": ["The plasma frequency is 6.27 eV at 9° from a, 5.49 at 21° from [110] and 4.62 at 8° from the normal to the ab plane, with a root mean square of 5.50. On their own k-mesh, these sums have 0.29 states per eV and atom at the Fermi level.", "The resistivity times λ is 11.9 × 10⁻¹⁶ Ω m² at 10° from a, 15.5 at 21° from [110] and 20.7 at 9° from the normal to the ab plane, with a harmonic mean of 15.3.", "The remaining notes are on the crystal's structure and ground state.", "The crystal's relaxation moved far from the starting structure."]}, "run_times": {"this_property": ["r²SCAN single point with band energies, 26 runs (11 atoms, 216 k-points): from 12 s (bands at 176 k-points) to 85 s (bands at 850 k-points) on 16 vCPUs, summing to 15 min.", "BoltzTraP2, band interpolation and Boltzmann transport, 3 runs (11 atoms): from 8 s (5 bands, 176 irreducible k-points) to 21 s (6 bands, 1,366 irreducible k-points) on 4 vCPUs (AMD EPYC), summing to 42 s.", "BoltzTraP2, band interpolation and Boltzmann transport, 2 runs (11 atoms, 6 bands): 37 s (3,782 irreducible k-points) and 6.8 min (11,057 irreducible k-points) on 32 vCPUs (AMD EPYC).", "Together these used 8.0 vCPU-hours."]}}